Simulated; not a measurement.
{"formula": "LiNd2IrO6", "space_group": "P2_1/c", "property": "lattice thermal conductivity", "of": {"temperature_K": 300}, "method": {"name": "the phonons' Boltzmann equation with three-phonon, four-phonon and isotope scattering but none by spins, and wave-like tunnelling between branches, on forces from r²SCAN", "program": "Our DFT code, phono3py 4.13 and FourPhonon 1.3, with our own scripts for the force constants", "known_error": "Our test against measurement left out runs that failed such a check."}, "notes": ["The 4f levels of Nd, which scatter phonons and hold heat in a real crystal, are left out.", "Wavevectors q are in the reciprocal axes of the conventional cell.", "Our tests of these vibrations against measurement had no crystal with a partly filled 4f shell in the core.", "The values leave out spin–orbit coupling.", "The remaining notes are on the crystal's structure and ground state.", "Nd is calculated as trivalent, with its 4f electrons held in the core, so their moment and levels are left out. Its PAW file is pslibrary's, regenerated with an added f projector that was set by agreement with VASP.", "The ground state's values with spin–orbit coupling are our DFT code's without it, plus the changes that VASP finds in r²SCAN, since our DFT code can't add it with our PAW files that hold 4f electrons in the core.", "The magnetic orders were compared without spin–orbit coupling, which is strong on Ir, and can change which is lowest.", "r²SCAN can choose the wrong magnetic order, or give one to a crystal that really has none."], "caution": "Some of these results are doubtful; see the notes after them.", "values": {"conductivity_W_per_m_K": null}, "structure": {"cell": {"a": 5.4, "b": 5.726, "c": 9.342, "beta": 123.53}, "sites": [["Li", "2a", 0, 0, 0], ["Nd", "4e", 0.2296, 0.0693, 0.7457], ["Ir", "2d", 0.5, 0, 0.5], ["O", "4e", 0.1523, 0.1906, 0.4515], ["O", "4e", 0.2747, 0.7162, 0.4527], ["O", "4e", 0.3421, 0.0261, 0.2514]], "relaxed_in": "r²SCAN", "starting_structure": "a measured one from the Crystallography Open Database"}, "ground_state": {"method": "r²SCAN", "program": "our DFT code", "energy_above_hull_meV_per_atom": 0, "magnetic_order_without_4f_moments": "antiferromagnetic"}, "notes_on_the_results": {"notes": ["The conductivity isn't settled, since the fitted force constants miss the cubic forces by 25.1%, where the limit is 25%. That is a failure of the fit, which in a magnet or a metal can come of the electrons changing their state as the atoms move.", "The solution itself came to 3.92 W/(m K), as a mean over directions. That and the figures below may be far off, and count as no values. The force constants were fitted to the forces in 36 randomly displaced supercells, with Born charges found by perturbation theory in our DFT code with PBEsol+U, on the crystal as relaxed in that, with a U of 2.5 eV on Ir.", "By direction, the solution came to 3.47 W/(m K) along a, 3.55 along b and 4.02 along c, and its principal values are 3.38, 3.55 and 4.82. The lowest lies 15° from a.", "The forces are those of the antiferromagnetic state that was calculated, at 0 K. Its spins then have less symmetry than the crystal, so the fit averages the force constants over their domains, and misses the harmonic forces by 1.1%. Heat that the spins carry is left out, and so is their scattering of phonons. That scattering would lower the lattice's part, above all where the spins are disordered. In our test at 300 K, MnF₂, MnO and MnTe, and NiO and Fe₂O₃ with a U, came out at 0.7 to 1.4 times their measured conductivities, but Cr₂O₃ at 3.4 times.", "The heat capacity is 2.73 MJ/(m³ K). In displacements as large as classical thermal motion's, the cubic forces are 17% of the harmonic ones. The strongest bonds set that figure, which says little of a loosely held atom. Over all the modes, most of which carry little heat, the phonons' widths are on average 2.7% of their frequencies. Four-phonon collisions make 4% of the scattering of those that carry the heat.", "Half of the heat is carried by phonons below 53 cm⁻¹, and nine tenths below 118, in a spectrum that reaches 685. Half is carried by free paths of over 34 nm, in modes that hold 0.61% of the heat capacity. Half is carried by phonons that are faster than 2.6 km/s, and half by those that live longer than 12 ps. These medians follow whichever modes still carry the heat, so more scattering can raise them.", "By frequency, 32% of the heat is carried below 40 cm⁻¹, and from there, in steps of 20 cm⁻¹, the shares are 26, 18, 10, 4, 3, 1 and 1%, with 4% above 180. By branch, counted from the lowest at each wavevector, the first 6 carry 22, 27, 24, 7, 4 and 2%, and the other 54 together 14%.", "These are the 8 modes with the largest shares of the heat on this mesh of 315 wavevectors, each with its number of equivalent wavevectors, its frequency, speed and lifetime, and their joint share: branch 2 at q = (0, 1/7, 0), ×2, 27 cm⁻¹, 3.2 km/s, 63 ps, 3.9%; branch 3 at q = (1/9, 0, 0), ×2, 42 cm⁻¹, 4.9 km/s, 26 ps, 3.3%; branch 3 at q = (1/9, 0, −1/5), ×2, 38 cm⁻¹, 4.7 km/s, 26 ps, 3.0%; branch 3 at q = (0, 1/7, 1/5), ×4, 61 cm⁻¹, 4.6 km/s, 14 ps, 2.8%; branch 2 at q = (0, 0, 1/5), ×2, 28 cm⁻¹, 3.2 km/s, 50 ps, 2.8%; branch 1 at q = (0, 0, 1/5), ×2, 22 cm⁻¹, 3.0 km/s, 58 ps, 2.7%; branch 3 at q = (0, 0, 1/5), ×2, 46 cm⁻¹, 5.1 km/s, 18 ps, 2.6%; branch 1 at q = (1/9, 0, 0), ×2, 20 cm⁻¹, 2.7 km/s, 58 ps, 2.2%. The modes nearest Γ also stand for the longer waves that the mesh misses, so their shares, and those of the lowest frequencies, depend on the mesh.", "It would be 4% higher without four-phonon scattering, 1% higher with one isotope of each element, and the same by relaxation times, which treat every collision as resisting the flow. Tunnelling between modes gives 8% of it, or 0.32 W/(m K), which is left out of the shares of the heat above. Our own correction for the longest sound waves, which phono3py's mesh samples poorly, gives 16% of the conductivity. In grains of 100 nm, whose walls scatter every phonon, it is 2.76 W/(m K), or 70% as much. That includes 0.32 W/(m K) of tunnelling, which was calculated again with the walls' scattering added to the modes' widths. Of the heat in those grains, tunnelling aside, half is carried below 61 cm⁻¹ and nine tenths below 134, and the lowest three branches carry 64%. With tunnelling, the conductivity within such a grain is 2.53 W/(m K) along a, 2.59 along b and 2.81 along c. Tunnelling isn't calculated again for the mean values without four-phonon scattering and with one isotope of each element, but is held at 0.32 W/(m K).", "By the fitted force constants, the lowest optical mode at Γ is 81 cm⁻¹, with 57% of its kinetic energy on Nd, 32% on Ir and 11% on O; and the lowest mode of the waves that double the cell, at q = (0, 0, 1/2), is 53 cm⁻¹, moving the atoms mostly along a, with 56% of its kinetic energy on Nd, 30% on Ir and 14% on O. A mode can be low because its atoms are heavy, so these shares needn't show which atom is held most loosely.", "A separate calculation of its harmonic spectrum, by frozen waves, found no imaginary mode at its own wavevectors.", "The remaining notes are on the crystal's structure and ground state.", "The ground state's band edges weren't searched for again with spin–orbit coupling, so its gap with that may be too wide.", "Without a U, the gap in r²SCAN of a compound with moments on an open d shell can be several times too narrow.", "By the formula's charges, its Ir has four 5d electrons, and in an octahedron spin–orbit coupling usually leaves such an ion with no moment (J = 0). So the real crystal may well have no moments on Ir, and no order of them. In our tests K₂OsBr₆ and Ba₂YIrO₆ kept their moments even with the coupling, though both are really non-magnetic (Warzanowski et al., doi:10.1103/PhysRevB.108.125120, 2023; and Hammerath et al., arXiv:1707.06027, 2017)."]}, "run_times": {"this_property": ["Drawing of randomly displaced supercells: 3 s on 4 vCPUs (AMD EPYC).", "Our DFT code, r²SCAN single point, 38 runs (spin-polarised): from 2.1 min (120 atoms, 12 k-points) to 13 min (160 atoms, 18 k-points) on 16 vCPUs (AMD EPYC), summing to 3.8 h.", "Our DFT code, r²SCAN single point, 2 runs (200 atoms, 30 k-points, spin-polarised): 8.0 to 9.7 min each on 32 vCPUs (AMD EPYC).", "Our DFT code, PBEsol+U single point, 4 runs (40 atoms, spin-polarised): from 21 s (24 k-points) to 56 s (96 k-points) on 16 vCPUs (AMD EPYC), summing to 2.4 min.", "Our DFT code, PBEsol+U search for the lowest filling of the orbitals (40 atoms, 6 k-points, spin-polarised, light settings): 2.3 min on 4 vCPUs (AMD EPYC).", "Our DFT code, PBEsol+U relaxation (40 atoms, 36 k-points, spin-polarised, 6 steps): 4.5 min on 16 vCPUs (AMD EPYC).", "Our DFT code, PBEsol+U single point with band energies, 3 runs (40 atoms, 84 k-points, spin-polarised): from 1.8 min (bands at 37 k-points) to 3.2 min (bands at 100 k-points) on 16 vCPUs (AMD EPYC), summing to 7.1 min.", "Our DFT code, PBEsol+U DFPT permittivity and Born charges with their ground state (40 atoms, 84 k-points, 192-point k-mesh for the field's response in a reduced basis, spin-polarised): 22 min on 32 vCPUs (Intel Xeon).", "phono3py and FourPhonon, phonon Boltzmann transport with three-phonon scattering and randomly sampled four-phonon processes, after a fit of force constants to given forces (20 atoms, 315 three-phonon q-points): 5.7 min on 16 vCPUs (AMD EPYC).", "Together these used 87 vCPU-hours."]}}